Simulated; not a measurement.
{"formula": "BaCrSn2Cl8", "space_group": "P-1", "property": "relaxed structure and formation energy", "method": {"name": "r²SCAN+U+rVV10 (U = 1 eV on Cr)", "program": "dft", "known_error": "On oxides and halides with a U in our tests, it missed measured formation enthalpies by 0.03 eV per atom and volumes by 2% on average. Its competing phases and elements may have used any of our builds. Put on one zero, their energies agreed within 0.13 meV per atom in nine of ten, but about one magnetic run in fifty ended in another state."}, "notes": ["A learned potential took the relaxation's first steps, and DFT finished it. No distortion of lower symmetry was looked for, except any that an order of spins or orbitals brings, so the crystal may be unstable against one.", "The values with spin–orbit coupling rest on a further run, with no atom moved and the spins started along c. All the others leave it out.", "The hull is built from a list of measured and predicted phases of these elements, in the same method. Most of those were relaxed by a learned potential and then loosely by DFT, which in a few left the potential's cell as it was.", "The energies of the metals with a U, and of O₂, F₂ and Cl₂, each have a shift that is fitted to measured formation enthalpies.", "A label such as Cl1 counts that element's sites, in the structure's order.", "The formation energy is relative to bcc Ba, Cr's fitted energy, grey Sn and Cl₂'s fitted energy.", "Our list of phases has no other structure of this formula, so none was compared.", "Its gap is called direct or indirect in the zone of the magnetic cell, which is twice as large as the crystal's primitive cell and folds its bands.", "In our tests on five chlorides and bromides, the gap in r²SCAN with a U was up to 1.5 eV too narrow.", "r²SCAN+U+rVV10 can choose the wrong magnetic order, or give one to a crystal that really has none."], "caution": "Some of these results are doubtful; see the notes after them.", "values": {"formation_energy_eV_per_atom": -1.563, "energy_above_hull_meV_per_atom": 84, "band_gap_eV": 1.72, "gap_is_direct": true, "least_direct_gap_eV": 1.72, "density_g_per_cm3": 3.36, "volume_Å3_per_atom": 29.24, "magnetic_order": "antiferromagnetic", "kind_of_order_is_decided_in_this_method": true, "net_moment_μB_per_formula_unit": 0.0, "formation_energy_with_spin_orbit_eV_per_atom": -1.558, "band_gap_with_spin_orbit_eV": 1.72, "dimensions_of_bonding": 3, "is_polar": false, "nearest_neighbours_Å": {"Cr–Cl": 2.41, "Sn–Cl": 2.56, "Ba–Cl": 2.99}, "neighbours": {"Ba": "6 Cl (2 at 2.99, 2 at 3.11 and 2 at 3.12 Å)", "Cr": "6 Cl (2 at 2.41, 2 at 2.43 and 2 at 2.86 Å) [CrCl₆ octahedron, uneven bonds, angles 86 to 94°]", "Sn": "6 Cl at 2.56 to 3.25 Å", "Cl1 and Cl2": "1 Cr at 2.41 to 2.43 Å, 1 Sn at 2.84 to 2.87 Å and 1 Ba at 3.11 to 3.12 Å", "Cl3": "2 Sn at 2.56 and 2.94 Å and 1 Cr at 2.86 Å", "Cl4": "2 Sn at 2.67 and 3.25 Å and 1 Ba at 2.99 Å"}, "shortest_distances_of_other_pairs_Å": {"Sn–Sn": 3.98}, "lowest_mixture_of_other_formulas": [{"formula": "SnCl2", "space_group": "Pnma", "share_of_atoms": 0.5, "formation_energy_eV_per_atom": -1.144, "structure_is_from": "the Materials Project"}, {"formula": "BaCl2", "space_group": "Pnma", "share_of_atoms": 0.25, "formation_energy_eV_per_atom": -2.955, "structure_is_from": "the Materials Project"}, {"formula": "CrCl2", "space_group": "Pnnm", "share_of_atoms": 0.25, "formation_energy_eV_per_atom": -1.346, "structure_is_from": "the Materials Project"}], "energy_above_that_mixture_meV_per_atom": 84}, "structure": {"cell": {"a": 6.005, "b": 6.672, "c": 8.773, "alpha": 88.85, "beta": 88.88, "gamma": 86.81}, "sites": [["Ba", "1a", 0, 0, 0], ["Cr", "1b", 0, 0, 0.5], ["Sn", "2i", 0.5287, 0.4964, 0.7258], ["Cl", "2i", 0.216, 0.8309, 0.7004], ["Cl", "2i", 0.2601, 0.8989, 0.2989], ["Cl", "2i", 0.2502, 0.3452, 0.5494], ["Cl", "2i", 0.2768, 0.3569, 0.9548]], "relaxed_in": "r²SCAN+U+rVV10 (U = 1 eV on Cr)", "before_relaxation": {"source": "a calculated one from the Alexandria database", "space_group": "P-1", "cell": {"a": 6.505, "b": 6.837, "c": 8.723, "alpha": 88.66, "beta": 88.96, "gamma": 85.77}, "sites": [["Ba", "1a", 0, 0, 0], ["Cr", "1b", 0, 0, 0.5], ["Sn", "2i", 0.4974, 0.4915, 0.7272], ["Cl", "2i", 0.1978, 0.829, 0.6988], ["Cl", "2i", 0.2264, 0.8654, 0.3018], ["Cl", "2i", 0.2713, 0.3333, 0.5301], ["Cl", "2i", 0.2893, 0.3331, 0.9706]]}}, "notes_on_the_results": {"notes": ["The lowest orders that were compared lie within 1 meV per magnetic atom of each other, so in this method the crystal would order only below about 10 K, if at all, unless other pairs of spins couple more strongly.", "Through its 6 Cl, Ba shares edges with 2 Cr, and corners with 8 Sn. Through its 6 Cl, Cr shares edges with 2 Ba, and corners with 8 Sn. Through its 6 Cl, Sn shares edges with 2 Sn, and corners with 4 Ba and 4 Cr.", "Occupations of the d shells' natural orbitals, out of 1 for each spin, with U = 1 eV on Cr: Cr, majority 0.99 × 3, 0.97, 0.27 and minority 0.17, 0.07, 0.05, 0.04, 0.03.", "The electrons with a U may settle in several states, and this is the lowest that a search found in this cell."]}, "run_times": {"relaxation_and_ground_state": ["The learned potential PET-OMat, first guess at the structure, which DFT may not use (12 atoms): 9 s on 4 vCPUs (Intel Xeon).", "r²SCAN+U+rVV10 single point, 22 runs (spin-polarised): from 4 s (12 atoms, 24 k-points, light settings) to 10 s (24 atoms, 32 k-points, light settings) on 16 vCPUs (AMD EPYC), summing to 2.2 min.", "r²SCAN+U+rVV10 search for the lowest filling of the orbitals (12 atoms, 8 k-points, spin-polarised, light settings): 14 s on 4 vCPUs (AMD EPYC).", "r²SCAN+U+rVV10 search for the lowest filling of the orbitals (24 atoms, 8 k-points, spin-polarised, light settings): 16 s on 16 vCPUs (AMD EPYC).", "r²SCAN+U+rVV10 relaxation, 5 runs (spin-polarised): from 6 s (12 atoms, 24 k-points, 2 steps) to 21 s (24 atoms, 60 k-points, 2 steps) on 16 vCPUs (AMD EPYC), summing to 76 s.", "r²SCAN+U+rVV10 single point with band energies, 3 runs (24 atoms, spin-polarised): from 11 s (12 k-points, bands at 12 k-points) to 37 s (60 k-points, bands at 77 k-points) on 16 vCPUs (AMD EPYC), summing to 68 s.", "r²SCAN+U+rVV10+SOC single point with band energies (24 atoms, 12 k-points, bands at 12 k-points): 32 s on 16 vCPUs (AMD EPYC).", "Together these used 88 vCPU-minutes."]}}